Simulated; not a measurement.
{"formula": "CsAgCdO2", "space_group": "Cmme", "property": "Bader charges", "method": {"name": "r²SCAN, with Bader's analysis of the density", "program": "our DFT code", "known_error": "In our tests on over 100 crystals, our DFT code's and VASP's mean charges of an element differed by 0.01 e in the median, and by about 0.3 e at most, in perchlorates, where our DFT code's match a calculation with all the electrons."}, "notes": ["A Bader charge is not an oxidation state: in a salt it's usually smaller, and in an alloy it also counts how the atoms share the space.", "Our own script averages the atoms' charges, and gives any maximum of the density on a bond between two like atoms of a non-metal or metalloid to those atoms.", "The remaining notes are on the crystal's structure and ground state.", "r²SCAN puts Cu's and Ag's filled d levels too high, so such a compound's gap is typically 0.8 to 1.5 eV too narrow, and can close."], "values": {"mean_charges_e": {"Cs": 0.85, "Ag": 0.38, "Cd": 1.1, "O": -1.16}, "mean_basin_volumes_Å3": {"Cs": 35.7, "Ag": 21.1, "Cd": 16.0, "O": 16.6}}, "structure": {"cell": {"a": 6.18, "b": 13.047, "c": 5.257}, "sites": [["Cs", "4g", 0, 0.25, 0.2557], ["Ag", "4c", 0, 0, 0], ["Cd", "4b", 0.25, 0, 0.5], ["O", "8m", 0, 0.0981, 0.6891]], "relaxed_in": "r²SCAN", "starting_structure": "a calculated one from the Alexandria database"}, "ground_state": {"method": "r²SCAN", "program": "our DFT code", "energy_above_hull_meV_per_atom": 73, "magnetic_order": "none"}, "run_times": {"this_property": ["Our DFT code, r²SCAN single point with Bader charges (10 atoms, 200 k-points): 19 s on 4 vCPUs (Intel Xeon)."]}}